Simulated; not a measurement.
{"formula": "FeNiRh2", "space_group": "I4/mmm", "property": "relaxed structure and formation energy", "method": {"name": "r²SCAN", "program": "dft", "known_error": "On magnetic metals in our tests, it missed measured formation enthalpies by 0.08 eV per atom and volumes by 2% on average. Its competing phases and elements may have used any of our builds. Put on one zero, their energies agreed within 0.13 meV per atom in nine of ten, but about one magnetic run in fifty ended in another state."}, "notes": ["A learned potential took the relaxation's first steps, and DFT finished it. No distortion of lower symmetry was looked for, except any that an order of spins or orbitals brings, so the crystal may be unstable against one.", "The hull is built from a list of measured and predicted phases of these elements, in the same method. Most of those were relaxed by a learned potential and then loosely by DFT, which in a few left the potential's cell as it was.", "In our tests the cohesive energies of 22 transition metals missed by 0.4 eV per atom on average, and a compound carries its elements' errors in proportion.", "The states at the Fermi level are averaged over about 0.1 eV.", "The formation energy is relative to ferromagnetic bcc Fe, ferromagnetic fcc Ni and fcc Rh.", "Our list of phases has no other structure of this formula, so none was compared.", "r²SCAN puts the magnetic metals Cr, Fe and Co too low in energy beside many of their compounds, so one that has been made can seem unstable, most of all where that element is among its competing phases. In our tests, the formation energies of CoSb, Co₂P, Zr₂Co, HfCo₂, FeGe, FeSi and Cr₃Si lay about 0.1 to 0.2 eV per atom above measured ones, but those of Pt's alloys with Cr or Fe (CrPt₃, FePt, FePt₃ and Fe₃Pt) lay about as far below.", "r²SCAN can give a metal moments that are too large, or that the real one lacks, and can choose the wrong order."], "caution": "Some of these results are doubtful; see the notes after them.", "structure": {"cell": {"a": 3.846, "c": 6.872}, "sites": [["Fe", "2a", 0, 0, 0], ["Ni", "2b", 0, 0, 0.5], ["Rh", "4d", 0, 0.5, 0.25]], "relaxed_in": "r²SCAN", "before_relaxation": {"source": "a calculated one from the Alexandria database", "space_group": "I4/mmm", "cell": {"a": 3.819, "c": 7.087}, "sites": [["Fe", "2a", 0, 0, 0], ["Ni", "2b", 0, 0, 0.5], ["Rh", "4d", 0, 0.5, 0.25]]}}, "values": {"formation_energy_eV_per_atom": -0.077, "energy_above_hull_meV_per_atom": 52, "cohesive_energy_eV_per_atom": 5.13, "band_gap_eV": 0.0, "states_at_fermi_level_per_eV_per_atom": 0.62, "unenhanced_sommerfeld_coefficient_mJ_per_K2_per_mol_of_atoms": 1.46, "density_g_per_cm3": 10.47, "volume_Å3_per_atom": 12.7, "magnetic_order": "antiferromagnetic", "kind_of_order_is_decided_in_this_method": true, "net_moment_μB_per_formula_unit": 0.0, "dimensions_of_bonding": 3, "is_polar": false, "nearest_neighbours_Å": {"Fe–Rh": 2.58, "Ni–Rh": 2.58}, "neighbours": {"Fe": "8 Rh at 2.58 Å and 4 Ni at 2.72 Å [cuboctahedron]", "Ni": "8 Rh at 2.58 Å and 4 Fe at 2.72 Å [cuboctahedron]", "Rh": "4 Fe at 2.58 Å, 4 Ni at 2.58 Å and 4 Rh at 2.72 Å [cuboctahedron]"}, "shortest_distances_of_other_pairs_Å": {"Fe–Fe": 3.85, "Ni–Ni": 3.85}, "lowest_mixture_of_other_formulas": [{"formula": "FeNi2Rh", "space_group": "P4/mmm", "share_of_atoms": 0.5, "formation_energy_eV_per_atom": -0.135, "structure_is_from": "Alexandria"}, {"formula": "FeRh7", "space_group": "Fm-3m", "share_of_atoms": 0.333, "formation_energy_eV_per_atom": -0.065, "structure_is_from": "Alexandria"}, {"formula": "FeRh", "space_group": "Pm-3m", "share_of_atoms": 0.167, "formation_energy_eV_per_atom": -0.235, "structure_is_from": "the Materials Project"}], "energy_above_that_mixture_meV_per_atom": 52}, "notes_on_the_results": {"notes": ["A non-collinear magnetic order, of which none was calculated, is likely to be lower.", "In its magnetic order, a distortion strains the crystal by up to 0.3%, which is averaged out in the structure that is given."]}, "run_times": {"relaxation_and_ground_state": ["The learned potential PET-OMat, first guess at the structure, which DFT may not use (4 atoms): 8 s on 4 vCPUs (AMD EPYC).", "r²SCAN single point, 11 runs: from 8 s (4 atoms, 200 k-points, spin-polarised) to 68 s (16 atoms, 200 k-points, spin-polarised, light settings) on 4 vCPUs (Intel Xeon), summing to 3.8 min.", "r²SCAN single point, 5 runs (spin-polarised): from 17 s (8 atoms, 500 k-points, light settings) to 2.0 min (16 atoms, 256 k-points, light settings) on 16 vCPUs (Intel Xeon), summing to 3.4 min.", "r²SCAN relaxation (4 atoms, 800 k-points, spin-polarised, 6 steps): 22 s on 4 vCPUs (Intel Xeon).", "r²SCAN relaxation, 2 runs (spin-polarised, 6 steps): 15 s (8 atoms, 392 k-points) and 93 s (4 atoms, 4,500 k-points) on 16 vCPUs (Intel Xeon).", "r²SCAN single point with band energies (8 atoms, 1,008 k-points, bands at 335 k-points, spin-polarised): 34 s on 16 vCPUs (Intel Xeon).", "Together these used 1.8 vCPU-hours."]}}